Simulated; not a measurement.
{"formula": "LiMg2OsH7", "space_group": "P6_3/mmc", "property": "effective masses", "method": {"name": "r²SCAN without spin–orbit coupling or phonons, as the bare bands' conductivity masses, averaged over each edge's carriers at 300 K", "program": "The DFT code and BoltzTraP2 26.3.1"}, "notes": ["A carrier's mass is the harmonic mean over directions.", "The distance to the next band is the least at one k-point, among the states within 0.1 eV of the edge.", "Spin–orbit coupling on its heavy atoms can change the masses markedly.", "The remaining notes are on the crystal's structure and ground state.", "The gap in r²SCAN is typically 20 to 30% too narrow, by our tests.", "With spin–orbit coupling a gap in r²SCAN is usually too narrow, so it needn't be nearer the real one than the gap without."], "caution": "Some of these results are doubtful; see the notes after them.", "values": {"electron_mass_mₑ": 0.85, "electron_masses_by_direction_mₑ": {"in the ab plane": 0.75, "along c": 1.2}, "electron_density_of_states_mass_mₑ": 2.0, "effective_density_of_conduction_states_at_300_K_per_cm3": 7.1e+19, "conduction_bottom_at": "M", "distance_to_the_next_conduction_band_eV": 0.45, "hole_mass_mₑ": 4.1, "hole_masses_by_direction_mₑ": {"in the ab plane": 4.3, "along c": 3.7}, "hole_density_of_states_mass_mₑ": 7.3, "effective_density_of_valence_states_at_300_K_per_cm3": 4.9e+20, "valence_top_at": "M", "distance_to_the_next_valence_band_eV": 0.03}, "structure": {"cell": {"a": 4.696, "c": 10.666}, "sites": [["Li", "2b", 0, 0, 0.25], ["Mg", "4f", "1/3", "2/3", 0.0761], ["Os", "2a", 0, 0, 0], ["H", "2c", "1/3", "2/3", 0.25], ["H", "12k", 0.1656, 0.3312, 0.5963]], "relaxed_in": "r²SCAN", "starting_structure": "a calculated one from the Materials Project"}, "ground_state": {"method": "r²SCAN", "program": "dft", "energy_above_hull_meV_per_atom": 0, "magnetic_order": "none"}, "notes_on_the_results": {"on_the_method": {"known_error": "We have no test on bands as narrow as its holes', whose masses depend strongly on the functional, and whose real carriers often hop as small polarons."}}, "run_times": {"this_property": ["r²SCAN single point with band energies (22 atoms, 75 k-points, bands at 36 k-points): 9 s on 4 vCPUs (AMD EPYC).", "r²SCAN single point with band energies, 5 runs (22 atoms, 75 k-points): from 5 s (bands at 56 k-points) to 10 s (bands at 320 k-points) on 16 vCPUs (AMD EPYC), summing to 39 s.", "BoltzTraP2, band interpolation and Boltzmann transport (22 atoms, 8 bands, 380 irreducible k-points): 18 s on 4 vCPUs (Intel Xeon).", "Together these used 12 vCPU-minutes."]}}